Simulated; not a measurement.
{"formula": "Ag2FeF6", "space_group": "C2/m", "property": "relaxed structure and formation energy", "method": {"name": "r²SCAN", "program": "dft", "known_error": "On oxides and halides in our tests, it missed measured formation enthalpies by 0.07 eV per atom and volumes by 1% on average. Its competing phases and elements may have used any of our builds. Put on one zero, their energies agreed within 0.13 meV per atom in nine of ten, but about one magnetic run in fifty ended in another state."}, "notes": ["A learned potential took the relaxation's first steps, and DFT finished it. No distortion of lower symmetry was looked for, except any that an order of spins or orbitals brings, so the crystal may be unstable against one.", "The hull is built from a list of measured and predicted phases of these elements, in the same method. Most of those were relaxed by a learned potential and then loosely by DFT, which in a few left the potential's cell as it was.", "In our tests the cohesive energies of 22 transition metals missed by 0.4 eV per atom on average, and a compound carries its elements' errors in proportion.", "The states at the Fermi level are averaged over about 0.1 eV.", "A label such as F1 counts that element's sites, in the structure's order.", "The formation energy is relative to fcc Ag, ferromagnetic bcc Fe and F₂ molecules.", "Without a U, r²SCAN can turn an insulating oxide or halide with moments into a metal.", "r²SCAN can give a metal moments that are too large, or that the real one lacks, and can choose the wrong order."], "values": {"formation_energy_eV_per_atom": -1.852, "energy_above_hull_meV_per_atom": 26, "cohesive_energy_eV_per_atom": 3.59, "band_gap_eV": 0.0, "states_at_fermi_level_per_eV_per_atom": 0.32, "unenhanced_sommerfeld_coefficient_mJ_per_K2_per_mol_of_atoms": 0.75, "density_g_per_cm3": 5.26, "volume_Å3_per_atom": 13.53, "magnetic_order": "ferromagnetic", "kind_of_order_is_decided_in_this_method": true, "net_moment_μB_per_formula_unit": 4.0, "dimensions_of_bonding": 3, "is_polar": false, "nearest_neighbours_Å": {"Fe–F": 1.89, "Ag–F": 2.26}, "neighbours": {"Ag": "6 F (2 at 2.26, 2 at 2.37 and 2 at 2.39 Å) and 1 Ag at 3.07 Å [AgF₆ octahedron, angles 81 to 99°]", "Fe": "6 F (2 at 1.89 and 4 at 1.91 Å) [FeF₆ octahedron]", "F1": "1 Fe at 1.89 Å and 2 Ag at 2.37 Å", "F2": "1 Fe at 1.91 Å and 2 Ag at 2.26 and 2.39 Å"}, "shortest_distances_of_other_pairs_Å": {"Ag–Fe": 3.87}, "lowest_mixture_of_other_formulas": [{"formula": "Ag2FeF5", "space_group": "Immm", "share_of_atoms": 0.444, "formation_energy_eV_per_atom": -1.919, "structure_is_by_analogy": true}, {"formula": "AgF2", "space_group": "Pbca", "share_of_atoms": 0.333, "formation_energy_eV_per_atom": -1.328, "structure_is_from": "the Materials Project"}, {"formula": "FeF3", "space_group": "R-3c", "share_of_atoms": 0.222, "formation_energy_eV_per_atom": -2.621, "structure_is_from": "the Materials Project"}], "energy_above_that_mixture_meV_per_atom": 26}, "structure": {"cell": {"a": 5.426, "b": 9.425, "c": 4.766, "beta": 91.89}, "sites": [["Ag", "4g", 0, 0.3372, 0], ["Fe", "2c", 0, 0, 0.5], ["F", "4i", 0.2801, 0, 0.2762], ["F", "8j", 0.1504, 0.1438, 0.7304]], "relaxed_in": "r²SCAN", "before_relaxation": {"source": "a calculated one, made by putting other elements into a structure from the Materials Project or the Crystallography Open Database and relaxing it with the learned potential PET-OMat", "space_group": "C2/m", "cell": {"a": 5.495, "b": 9.632, "c": 4.876, "beta": 94.98}, "sites": [["Ag", "4g", 0, 0.3468, 0], ["Fe", "2c", 0, 0, 0.5], ["F", "4i", 0.2789, 0, 0.2886], ["F", "8j", 0.1561, 0.1472, 0.7389]]}}, "notes_on_the_results": {"notes": ["Through its 6 F, Ag shares edges with 3 Ag, and corners with 6 Fe. Through its 6 F, Fe shares corners with 12 Ag.", "Another structure of this formula, one from OQMD in space group P4_2/mnm, lies 10 meV per atom below the crystal. That structure has a formation energy of −1.863 eV per atom and 14.1 Å³ per atom, and is listed with 18 atoms in its primitive cell. On its own mesh of k-points, that structure's gap is zero in r²SCAN (a full calculation may find another magnetic order, and a gap that differs by about 1 eV)."]}, "run_times": {"relaxation_and_ground_state": ["r²SCAN single point, 13 runs: from 6 s (9 atoms, 216 k-points, spin-polarised, light settings) to 69 s (18 atoms, 108 k-points, spin-polarised, light settings) on 4 vCPUs, summing to 5.0 min.", "r²SCAN single point, 2 runs (18 atoms, spin-polarised): 3 s (126 k-points, light settings) and 3 s (384 k-points) on one H100 GPU.", "r²SCAN single point, 5 runs (spin-polarised, light settings): from 6 s (18 atoms, 126 k-points) to 14 s (36 atoms, 60 k-points) on 16 vCPUs, summing to 42 s.", "r²SCAN relaxation, 3 runs (spin-polarised): from 18 s (9 atoms, 768 k-points, 2 steps) to 50 s (9 atoms, 320 k-points, 8 steps) on 16 vCPUs (Intel Xeon), summing to 1.7 min.", "r²SCAN relaxation (9 atoms, 320 k-points, spin-polarised, 5 steps): 4 s on one H100 GPU.", "r²SCAN single point (18 atoms, 40 k-points, spin-polarised): 20 s on 4 vCPUs (AMD EPYC).", "r²SCAN relaxation (18 atoms, 168 k-points, spin-polarised, 7 steps): 33 s on 16 vCPUs (AMD EPYC).", "r²SCAN single point with band energies (9 atoms, 768 k-points, bands at 476 k-points, spin-polarised): 27 s on 16 vCPUs (Intel Xeon).", "r²SCAN single point with band energies (9 atoms, 768 k-points, bands at 25 k-points, spin-polarised): 36 s on 4 vCPUs (Intel Xeon 6975P-C).", "Together these used 79 vCPU-minutes and 10 s of an H100."]}}